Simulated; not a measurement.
{"formula": "AlVMoO7", "space_group": "Pnma", "property": "lattice thermal conductivity", "of": {"temperature_K": 600}, "method": {"name": "the phonons' Boltzmann equation with three-phonon, four-phonon and isotope scattering, and wave-like tunnelling between branches, on forces from r²SCAN", "program": "The DFT code, phono3py 4.13 and FourPhonon 1.3, with our own scripts for the force constants", "known_error": "In our test of r²SCAN near 300 K on 7 crystals with such strongly damped phonons, it was typically a factor of 1.4 from the measured value, and mostly too low."}, "notes": ["The conductivity is a mean over directions, for the perfect lattice as it is at 0 K, whether or not that survives to this temperature.", "The force constants were fitted to the forces in 36 randomly displaced supercells, with Born charges found by perturbation theory with r²SCAN.", "The strongest bonds set the cubic forces' share, which says little of a loosely held atom.", "The carriers' medians are weighted by the heat that each mode carries, and that of the free path needn't be the product of the other two. These medians follow whichever modes still carry the heat, so more scattering can raise them.", "The carriers' speed along a direction is only its part that way, and the figures that name no direction are of the mean.", "Branches are counted from the lowest at each wavevector.", "The phonons' mesh has 105 wavevectors, and a listed mode's share of the heat is that of all its equivalent wavevectors together. The modes nearest Γ also stand for the longer waves that the mesh misses, so their shares, and those of the lowest frequencies, depend on the mesh. The four-phonon rates are sampled at random, so the lifetime and share of a mode that is scattered mostly that way can be far off.", "Tunnelling between branches is in the conductivity, and is left out of the shares of the heat and of the medians.", "An element's sites are numbered in the order in which the structure lists them.", "Wavevectors q are in the reciprocal axes of the conventional cell.", "The remaining notes are on the crystal's structure and ground state.", "In our tests on thirteen oxides of pentavalent V, the gap in r²SCAN was from 13% narrower than the measured one to 30% wider, and more often wider."], "caution": "Some of these results are doubtful; see the notes after them.", "values": {"conductivity_W_per_m_K": 1.8, "conductivity_by_axis_W_per_m_K": {"a": 1.3, "b": 3.0, "c": 1.2}, "isotopically_pure_conductivity_W_per_m_K": 1.8, "conductivity_in_100_nm_grains_W_per_m_K": 1.8, "conductivity_by_axis_within_one_100_nm_grain_W_per_m_K": {"a": 1.2, "b": 2.9, "c": 1.1}, "frequency_below_which_heat_is_carried_in_100_nm_grains_cm-1": {"50%": 96, "90%": 618}, "percent_of_heat_by_the_lowest_three_branches_in_100_nm_grains": 24, "lattice_thermal_diffusivity_mm2_per_s": 0.7, "isochoric_heat_capacity_MJ_per_m3_K": 2.62, "heat_carriers": {"median_free_path_nm": 2.5, "median_speed_km_per_s": 3.1, "median_lifetime_ps": 0.74, "percent_of_heat_capacity_that_carries_half_the_heat": 2.4}, "heat_carriers_along_the_best_direction": {"median_speed_km_per_s": 3.2, "median_lifetime_ps": 0.69, "percent_of_heat_capacity_that_carries_half_the_heat": 1.8}, "heat_carriers_along_the_worst_direction": {"median_speed_km_per_s": 1.5, "median_lifetime_ps": 0.91, "percent_of_heat_capacity_that_carries_half_the_heat": 1.1}, "frequency_below_which_heat_is_carried_cm-1": {"50%": 95, "90%": 568}, "percent_of_heat_by_frequency_cm-1": {"0 to 100": 59, "100 to 200": 15, "200 to 300": 7, "300 to 400": 5, "400 to 500": 3, "500 to 600": 2, "600 to 700": 5, "over 700": 4}, "percent_of_heat_by_branch": {"1": 13, "2": 10, "3": 3, "4": 3, "5": 7, "6": 7, "7 to 120": 57}, "modes_that_carry_the_most_heat": [{"branch": 1, "at": "q = (0, 1/7, 0)", "equivalent_wavevectors": 2, "frequency_cm-1": 28, "speed_km_per_s": 3.1, "lifetime_ps": 13, "percent_of_heat": 3.3}, {"branch": 1, "at": "q = (1/3, 1/7, 1/5)", "equivalent_wavevectors": 8, "frequency_cm-1": 43, "speed_km_per_s": 3.4, "lifetime_ps": 3.3, "percent_of_heat": 3.1}, {"branch": 5, "at": "q = (0, 1/7, 0)", "equivalent_wavevectors": 2, "frequency_cm-1": 64, "speed_km_per_s": 6.0, "lifetime_ps": 2.8, "percent_of_heat": 2.9}, {"branch": 2, "at": "q = (0, 1/7, 0)", "equivalent_wavevectors": 2, "frequency_cm-1": 31, "speed_km_per_s": 3.5, "lifetime_ps": 7.7, "percent_of_heat": 2.7}, {"branch": 6, "at": "q = (1/3, 1/7, 1/5)", "equivalent_wavevectors": 8, "frequency_cm-1": 76, "speed_km_per_s": 4.4, "lifetime_ps": 1.6, "percent_of_heat": 1.9}, {"branch": 5, "at": "q = (1/3, 1/7, 1/5)", "equivalent_wavevectors": 8, "frequency_cm-1": 73, "speed_km_per_s": 3.6, "lifetime_ps": 1.7, "percent_of_heat": 1.9}, {"branch": 2, "at": "q = (0, 1/7, 1/5)", "equivalent_wavevectors": 4, "frequency_cm-1": 39, "speed_km_per_s": 2.9, "lifetime_ps": 4.3, "percent_of_heat": 1.6}, {"branch": 2, "at": "q = (1/3, 0, 0)", "equivalent_wavevectors": 2, "frequency_cm-1": 34, "speed_km_per_s": 3.6, "lifetime_ps": 4.1, "percent_of_heat": 1.6}], "heat_capacity_weighted_anharmonic_linewidth_percent_of_frequency": 6.9, "that_linewidth_without_four_phonon_scattering_percent": 4.4, "cubic_forces_at_classical_thermal_displacements_percent_of_harmonic": 19, "four_phonon_percent_of_heat_carrying_phonons_scattering": 33, "tunnelling_percent_of_conductivity": 47}, "structure": {"cell": {"a": 12.788, "b": 5.372, "c": 8.171}, "sites": [["Al", "4c", 0.1123, 0.25, 0.2346], ["V", "4c", 0.0132, 0.25, 0.5695], ["Mo", "4c", 0.3555, 0.25, 0.454], ["O", "4c", 0.0921, 0.25, 0.7177], ["O", "4c", 0.2468, 0.25, 0.322], ["O", "4c", 0.4731, 0.25, 0.3423], ["O", "8d", 0.07, 0.0209, 0.4026], ["O", "8d", 0.1482, 0.008, 0.0848]], "relaxed_in": "r²SCAN", "starting_structure": "a measured one from the Crystallography Open Database"}, "ground_state": {"method": "r²SCAN", "program": "dft", "energy_above_hull_meV_per_atom": 1, "magnetic_order": "none"}, "notes_on_the_results": {"notes": ["The conductivity would be 37% higher without four-phonon scattering, and 1% lower in the relaxation-time approximation.", "Our own correction for the longest sound waves, which phono3py's mesh samples poorly, gives 6% of the conductivity.", "The grains' walls are taken to scatter every phonon. The conductivity in grains includes 0.85 W/(m K) of tunnelling, which was calculated again with the walls' scattering added to the modes' widths. The values by axis within one grain include tunnelling.", "Tunnelling isn't calculated again for the mean values without four-phonon scattering and with one isotope of each element, but is held at 0.85 W/(m K).", "By the fitted force constants, the lowest optical mode at Γ is 40 cm⁻¹, moving the atoms mostly along b, with 50% of its kinetic energy on O (44% on O5) and 37% on Mo; and the lowest mode of the waves that double the cell, at q = (1/2, 0, 1/2), is 21 cm⁻¹, with 59% of its kinetic energy on O (16% on O4 and 13% on O5), 25% on V and 11% on Mo. Under 40 cm⁻¹ the fit can be off by tens of cm⁻¹, and can hide a weak instability. A mode can be low because its atoms are heavy, so these shares needn't show which atom is held most loosely.", "At 600 K its phonons are strongly damped. Heat then also shifts their frequencies, which is left out, and can change the value by a third or more.", "A separate calculation of its harmonic spectrum, by frozen waves, found no imaginary mode at its own wavevectors."]}, "run_times": {"this_property": ["Drawing of randomly displaced supercells: 3 s on 4 vCPUs (AMD EPYC).", "r²SCAN single point, 40 runs: from 12 s (120 atoms, 2 k-points) to 77 s (200 atoms, 6 k-points) on 16 vCPUs (AMD EPYC), summing to 17 min.", "r²SCAN DFPT permittivity and Born charges with their ground state (40 atoms, 36 k-points, further k-points of its own for the field's response): 44 s on 16 vCPUs (AMD EPYC).", "phono3py and FourPhonon, phonon Boltzmann transport with three-phonon scattering and randomly sampled four-phonon processes, after a fit of force constants to given forces (40 atoms, 105 three-phonon q-points): 11 min on 16 vCPUs (AMD EPYC).", "Together these used 7.6 vCPU-hours."]}}